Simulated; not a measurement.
{"formula": "ErYO2(CN2)", "space_group": "P3m1", "property": "effective masses", "method": {"name": "r²SCAN without spin–orbit coupling or phonons, as the bare bands' conductivity masses, averaged over each edge's carriers at 300 K", "program": "Our DFT code and BoltzTraP2 26.3.1"}, "notes": ["A carrier's mass is the harmonic mean over directions.", "The distance to the next band is the least at one k-point, among the states within 0.1 eV of the edge.", "Real 4f levels, which are left out, can lie within the gap, and then take the place of a band edge.", "The remaining notes are on the crystal's structure and ground state.", "Er is calculated as trivalent, with its 4f electrons held in the core, so their moment and levels are left out. Its PAW file is pslibrary's, regenerated with an added f projector that was set by agreement with VASP.", "The gap in r²SCAN is usually too narrow, but the 4f levels that are left out, above all Pr's and Tb's, can really lie inside a wide gap, and make the real one narrower still."], "caution": "Some of these results are doubtful; see the notes after them.", "structure": {"cell": {"a": 3.682, "c": 8.145}, "sites": [["Er", "1a", 0, 0, 0], ["Y", "1b", "1/3", "2/3", 0.3537], ["C", "1c", "2/3", "1/3", 0.6777], ["O", "1a", 0, 0, 0.2768], ["O", "1b", "1/3", "2/3", 0.0711], ["N", "1c", "2/3", "1/3", 0.5269], ["N", "1c", "2/3", "1/3", 0.8282]], "relaxed_in": "r²SCAN", "starting_structure": "a calculated one from the Open Quantum Materials Database"}, "values": {"electron_mass_mₑ": 0.76, "electron_masses_by_direction_mₑ": {"in the ab plane": 0.62, "along c": 1.4}, "electron_density_of_states_mass_mₑ": 0.78, "effective_density_of_conduction_states_at_300_K_per_cm3": 1.7e+19, "conduction_bottom_at": "Γ", "distance_to_the_next_conduction_band_eV": 1.2, "hole_mass_mₑ": 3.0, "hole_masses_by_direction_mₑ": {"in the ab plane": 2.8, "along c": 3.6}, "hole_density_of_states_mass_mₑ": 8.3, "effective_density_of_valence_states_at_300_K_per_cm3": 6e+20, "valence_top_at": "Γ", "distance_to_the_next_valence_band_eV": 0.0}, "ground_state": {"method": "r²SCAN", "program": "our DFT code", "energy_above_hull_meV_per_atom": 1, "magnetic_order_without_4f_moments": "none"}, "notes_on_the_results": {"on_the_method": {"known_error": "We have no test on bands as narrow as its holes', whose masses depend strongly on the functional, and whose real carriers often hop as small polarons."}}, "run_times": {"this_property": ["Our DFT code, r²SCAN single point with band energies, 6 runs (7 atoms, 108 k-points): from 4 s (bands at 1 k-point) to 19 s (bands at 320 k-points) on 4 vCPUs, summing to 70 s.", "BoltzTraP2, band interpolation and Boltzmann transport (7 atoms, 3 bands, 561 irreducible k-points): 9 s on 4 vCPUs (AMD EPYC).", "Together these used 5.3 vCPU-minutes."]}}